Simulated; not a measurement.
{"formula": "Tl4PbTe3", "space_group": "I4/mcm", "property": "the gap in a hybrid that is tuned to an exact condition in this crystal", "method": {"name": "an optimally tuned hybrid, starting from the crystal as relaxed in r²SCAN+rVV10", "program": "Our DFT code; Quantum ESPRESSO 7.5 and the patched development version 8.0dev_s227 for the tuning; Wannier90 4.0.3", "run_in": "an optimally tuned hybrid", "in_general": "It is a PBE-based variant of Wing et al.'s hybrid (arXiv:2012.03278). Exact exchange has a share 1/ε∞ at long range. At short range it is tuned until removing an electron from a valence Wannier function costs its level's depth. Elements beyond Ni bring spin–orbit coupling. On 16 simple solids' measured cells, ours missed measured gaps by 0.13 eV on average, 0.4 at worst, allowing for omitted zero-point motion. Quantum ESPRESSO gives the energies, Wannier90 the function, pydefect the images' term and our DFT code the bands. Our own scripts find the share and the function's level and spread, and take spin–orbit coupling and off-mesh edges from a simpler hybrid."}, "notes": ["The crystal as relaxed in r²SCAN+rVV10 was calculated, with no atom moved, in a hybrid based on PBE whose share of exact exchange changes smoothly with the distance between electrons, from one value to another, and is half-way at 1.3 Å. That distance, set by a range parameter of 0.2 per bohr, is held fixed. Quantum ESPRESSO and Wannier90 tuned the share, and our DFT code gave the bands.", "The share at short range was tuned on a Wannier function of the topmost isolated valence bands (9 per formula unit), the one whose mean level was highest in a first trial. Its centre is at Te, and its spread is 7.88 Å².", "None of the solids behind this hybrid's stated error has an element beyond Ba, so its error here may be larger."], "caution": "Some of these results are doubtful; see the notes after them.", "structure": {"cell": {"a": 8.87, "c": 13.137}, "sites": [["Tl", "16l", 0.146, 0.646, 0.1605], ["Pb", "4c", 0, 0, 0], ["Te", "4a", 0, 0, 0.25], ["Te", "8h", 0.3356, 0.8356, 0]], "relaxed_in": "r²SCAN+rVV10", "starting_structure": "a measured one from the Crystallography Open Database"}, "values": {"band_gap_by_the_optimally_tuned_hybrid_in_eV": null, "excess_of_the_least_direct_gap_over_the_band_gap_by_the_optimally_tuned_hybrid_in_eV": null, "tuned_share_of_exact_exchange_at_short_range_in_%": 19.6, "spread_of_the_Wannier_function_that_it's_tuned_on_in_Å²": 7.88}, "notes_on_the_results": {"notes": ["At long range the share is 5.2%, the inverse of the electronic permittivity, which by perturbation theory in r²SCAN is 19.1, the mean of the principal values 19.0, 19.0 and 19.3.", "In exact theory, taking an electron out of the highest filled level costs just that level's depth. A solid's bands are too spread out to show whether a hybrid obeys this, so it is asked of the function. In a cell of 64 atoms, with 0.09 eV added for the hole's periodic images, taking the electron out cost 0.02 eV more than the depth at a share of 18%, and 0.02 eV less than the depth at a share of 22%. A straight line through those gives the tuned share, 19.6%. An error of a tenth in the images' term would move that by 0.9 points.", "Band gap in the tuned hybrid, without spin–orbit coupling: 0.31 eV, direct, at Γ.", "The gap with the coupling isn't given. The coupling leaves r²SCAN with a gap of only 0.08 eV, so this calculation can't rule out that it inverts the bands, which this hybrid would misjudge."]}, "run_times": {"this_calculation": ["Our DFT code, r²SCAN DFPT permittivity and Born charges with their ground state (16 atoms, 75 k-points, further k-points of its own for the field's response): 1.8 min on 16 vCPUs (AMD EPYC).", "pydefect, image-charge correction: 2 s on 4 vCPUs (Intel Xeon).", "Our DFT code, PBE-based global hybrid single point (16 atoms, 3×3×3 k-mesh): 54 s on 16 vCPUs (AMD EPYC).", "Our DFT code, PBE-based global hybrid single point with band energies (16 atoms, 3×3×3 k-mesh, bands at 3 k-points): 97 s on 16 vCPUs (AMD EPYC).", "Our DFT code, range-separated hybrid single point (16 atoms, 3×3×3 k-mesh): 1.9 min on 16 vCPUs (AMD EPYC).", "Our DFT code, r²SCAN+SOC single point with band energies (16 atoms, 3×3×3 k-mesh, with a search for the band edges over many further k-points): 21 s on 16 vCPUs (AMD EPYC)."]}}